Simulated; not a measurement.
{"formula": "BeGeAsP", "space_group": "Cc", "property": "Seebeck coefficient against doping and temperature", "of": {"carriers": "holes"}, "method": {"name": "Boltzmann equation at a constant relaxation time, on r²SCAN's bands with spin–orbit coupling", "program": "The DFT code and BoltzTraP2 26.3.1", "known_error": "In our tests on 18 doped crystals with gaps under 1 eV in r²SCAN, it missed 76 measured coefficients by 24 μV/K in the median, and nine in ten by under 100."}, "notes": ["BoltzTraP2 interpolated the bands from 609 k-points that symmetry leaves distinct, and misses further points near the edges by about 2 meV.", "Each mass is that of one parabolic band with as many holes and the same conductivity or Seebeck coefficient. Those are of the holes alone, and count the undoped crystal's own among them.", "The values without an axis are for grains of all orientations side by side. In so low a symmetry the axes are the conductivity's principal ones, which are found anew at each doping and temperature.", "While one sign of carrier conducts, the coefficient depends on how the relaxation time changes with energy, and not on its length. The second set of values has scattering in proportion to the density of states, which in doped crystals missed measurements by more, nearly always falling short, and sometimes had the wrong sign.", "Doping only moves the Fermi level in the static crystal's bands, which is crude at 10²¹ per cm³. Phonon drag and polarons are left out, and whether the crystal can be so doped or so heated isn't calculated."], "caution": "Some of these results are doubtful; see the notes after them.", "structure": {"cell": {"a": 7.485, "b": 7.485, "c": 6.491, "beta": 125.17}, "sites": [["Be", "4a", 0, 0.1336, 0], ["Ge", "4a", 0.0134, 0.3802, 0.5], ["As", "4a", 0.1179, 0.1106, 0.7502], ["P", "4a", 0.1448, 0.3625, 0.2499]], "relaxed_in": "r²SCAN", "starting_structure": "a calculated one from the Open Quantum Materials Database"}, "values": {"net_doping_per_cm3": [1e+18, 1e+19, 1e+20, 1e+21], "seebeck_coefficient_microvolt_per_K": {"300 K": [402, 225, 106, 38], "600 K": [548, 355, 188, 72], "900 K": [579, 432, 248, 103]}, "seebeck_coefficient_with_scattering_by_density_of_states_microvolt_per_K": {"300 K": [301, 127, 45, 21], "600 K": [431, 241, 99, 39], "900 K": [467, 319, 152, 56]}, "seebeck_coefficient_by_axis_microvolt_per_K": {"best conducting": {"300 K": [390, 210, 93, 34], "600 K": [525, 332, 169, 66], "900 K": [567, 409, 228, 95]}, "second": {"300 K": [422, 247, 119, 39], "600 K": [571, 376, 201, 74], "900 K": [580, 446, 258, 105]}, "third": {"300 K": [430, 252, 125, 42], "600 K": [586, 391, 217, 80], "900 K": [606, 465, 276, 113]}}, "conductivity_over_relaxation_time_1e18_per_ohm_m_s": {"300 K": [0.083, 0.78, 6.9, 62], "600 K": [0.071, 0.7, 6.7, 61], "900 K": [0.071, 0.66, 6.5, 60]}, "conductivity_over_relaxation_time_by_axis_1e18_per_ohm_m_s": {"best conducting": {"300 K": [0.16, 1.5, 11, 75], "600 K": [0.12, 1.2, 10, 74], "900 K": [0.11, 0.98, 9.1, 72]}, "second": {"300 K": [0.056, 0.55, 6.0, 61], "600 K": [0.058, 0.59, 6.0, 60], "900 K": [0.064, 0.6, 6.0, 59]}, "third": {"300 K": [0.033, 0.33, 3.7, 50], "600 K": [0.037, 0.37, 4.0, 49], "900 K": [0.044, 0.41, 4.3, 49]}}, "undoped_seebeck_coefficient_microvolt_per_K": {"600 K": 57, "900 K": 56}, "undoped_seebeck_coefficient_with_scattering_by_density_of_states_microvolt_per_K": {"600 K": 76, "900 K": 10}, "undoped_seebeck_coefficient_by_axis_microvolt_per_K": {"best conducting": {"600 K": 185, "900 K": 110}, "second": {"600 K": -105, "900 K": -32}, "third": {"600 K": 14, "900 K": 84}}, "undoped_conductivity_over_relaxation_time_1e18_per_ohm_m_s": {"600 K": 0.00061, "900 K": 0.025}, "undoped_conductivity_over_relaxation_time_by_axis_1e18_per_ohm_m_s": {"best conducting": {"600 K": 0.00088, "900 K": 0.033}, "second": {"600 K": 0.0006, "900 K": 0.025}, "third": {"600 K": 0.00035, "900 K": 0.016}}, "undoped_carriers_of_each_sign_per_cm3": {"600 K": 4500000000000000.0, "900 K": 2e+17}, "fermi_level_below_the_valence_band_top_eV": {"300 K": [-0.05, 0.02, 0.13, 0.38], "600 K": [-0.17, -0.05, 0.1, 0.37], "900 K": [-0.33, -0.15, 0.05, 0.36]}, "conductivity_mass_in_electron_masses": {"300 K": [0.34, 0.36, 0.41, 0.45], "600 K": [0.4, 0.4, 0.42, 0.46], "900 K": [0.42, 0.42, 0.44, 0.47]}, "seebeck_mass_in_electron_masses": {"300 K": [0.49, 0.55, 0.83, 1.3], "600 K": [0.77, 0.79, 0.93, 1.2], "900 K": [0.95, 0.96, 1.0, 1.2]}, "highest_power_factor_over_relaxation_time_1e10_W_per_m_K2_s": {"300 K": 9.8, "600 K": 34, "900 K": 64}, "doping_at_that_power_factor_per_cm3": {"300 K": 6e+20, "600 K": 7e+20, "900 K": 8e+20}, "seebeck_coefficient_at_that_power_factor_microvolt_per_K": {"300 K": 50, "600 K": 91, "900 K": 113}, "with_a_coefficient_of_at_least_100_microvolt_per_K": {"highest_power_factor_over_relaxation_time_1e10_W_per_m_K2_s": {"300 K": 7.9, "600 K": 33}, "doping_at_that_power_factor_per_cm3": {"300 K": 1e+20, "600 K": 5e+20}, "seebeck_coefficient_at_that_power_factor_microvolt_per_K": {"300 K": 101, "600 K": 101}}, "gap_of_these_bands_eV": 0.92}, "ground_state": {"method": "r²SCAN", "program": "dft", "energy_above_hull_meV_per_atom": 3, "magnetic_order": "none"}, "notes_on_the_results": {"notes": ["The undoped crystal's own electrons and holes change the coefficient by 10 μV/K or more up to 10¹⁸ per cm³ at 900 K, and the second set's often at heavier doping and lower temperature too. Those values hang on the gap, and on giving electrons and holes the same relaxation time. r²SCAN usually makes a gap too narrow. HSE06 gives these bands a gap of 1.33 eV.", "The bands have a gap of 0.92 eV, against a gap of 0.97 eV without spin–orbit coupling.", "Within 0.3 eV of their top, the valence bands have maxima at Γ (one valley), at Γ (one valley, 0.08 eV lower) and at Γ (one valley, 0.25 eV lower).", "The undoped values hang on the gap, and the coefficient above all on the assumption that electrons and holes have the same relaxation time. At 600 K they hold only for a perfect crystal, since a real one's defects can outnumber so few carriers. At 300 K the gap is too wide for the sums to give them.", "The highest power factor is sought among the dopings of 10¹⁷ to 10²¹ per cm³ that give the coefficient the carriers' own sign, and leave the Fermi level within 0.5 eV of the gap. At 300 and 600 K its coefficient is under 100 μV/K in size, so the carriers' own conduction of heat would leave a poor thermoelectric.", "The remaining notes are on the crystal's structure and ground state.", "At its size, the gap in r²SCAN is typically 20 to 40% too narrow, by our tests, and can be under half the real one."]}, "run_times": {"this_property": ["r²SCAN+SOC single point with band energies, 4 runs (8 atoms, 128 k-points): from 15 s (bands at 52 k-points) to 38 s (bands at 259 k-points) on 16 vCPUs (AMD EPYC), summing to 1.8 min.", "BoltzTraP2, band interpolation and Boltzmann transport (8 atoms, 14 bands, 609 irreducible k-points): 40 s on 4 vCPUs (AMD EPYC).", "BoltzTraP2, band interpolation and search for valleys (8 atoms, 14 bands, 609 irreducible k-points): 35 s on 4 vCPUs (AMD EPYC).", "Together these used 34 vCPU-minutes."]}}